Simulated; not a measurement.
{"formula": "Cs3SrAg2(SCN)7", "space_group": "I-42m", "property": "relaxed structure and formation energy", "method": {"name": "r²SCAN", "program": "dft", "known_error": "On compounds other than oxides and halides in our tests, it missed measured formation enthalpies by 0.06 eV per atom and volumes by 1.6% on average. Its competing phases and elements may have used any of our builds. Put on one zero, their energies agreed within 0.13 meV per atom in nine of ten, but about one magnetic run in fifty ended in another state."}, "notes": ["A learned potential took the relaxation's first steps, and DFT finished it. No distortion of lower symmetry was looked for, except any that an order of spins or orbitals brings, so the crystal may be unstable against one.", "The hull is built from a list of measured and predicted phases of these elements, in the same method. Most of those were relaxed by a learned potential and then loosely by DFT, which in a few left the potential's cell as it was.", "In our tests the cohesive energies of 22 transition metals missed by 0.4 eV per atom on average, and a compound carries its elements' errors in proportion.", "A label such as Cs1 counts that element's sites, in the structure's order.", "Our list of phases has no other structure of this formula, so none was compared.", "r²SCAN puts Cu's and Ag's filled d levels too high, so such a compound's gap is typically 0.6 to 1.1 eV too narrow, and can close."], "values": {"formation_energy_eV_per_atom": -0.349, "energy_above_hull_meV_per_atom": 138, "cohesive_energy_eV_per_atom": 4.69, "band_gap_eV": 3.77, "gap_is_direct": false, "least_direct_gap_eV": 3.78, "density_g_per_cm3": 2.96, "volume_Å3_per_atom": 23.06, "magnetic_order": "none", "dimensions_of_bonding": 3, "is_polar": false, "nearest_neighbours_Å": {"C–N": 1.17, "C–S": 1.64, "Ag–S": 2.54, "Sr–N": 2.72, "Cs–N": 3.2, "Cs–C": 3.66}, "neighbours": {"Cs1": "8 C (4 at 3.68 and 4 at 4.00 Å) and 8 S (4 at 3.68 and 4 at 4.06 Å)", "Cs2": "2 N at 3.20 Å (68° apart), 5 S (1 at 3.62, 2 at 3.63 and 2 at 3.77 Å) and 3 C (2 at 3.66 and 1 at 3.70 Å) [2 more C at 3.86 Å]", "Ag": "4 S (2 at 2.54 and 2 at 2.60 Å) and 1 C at 3.02 Å [3 more C at 3.32 to 3.39 Å]", "Sr": "9 N at 2.72 to 2.90 Å", "C1 and C3": "1 N at 1.17 Å, 1 S at 1.64 to 1.65 Å (N–C–S 180°) and 2 Cs at 3.66 to 3.70 Å", "C2": "1 N at 1.17 Å, 1 S at 1.65 Å (N–C–S 179°), 1 Ag at 3.02 Å and 3 Cs (2 at 4.00 and 1 at 4.09 Å)", "N1": "1 C at 1.17 Å and 1 Sr at 2.76 Å", "N2": "1 C at 1.17 Å and 2 Sr at 2.75 and 2.90 Å", "N3": "1 C at 1.17 Å, 1 Sr at 2.72 Å and 1 Cs at 3.20 Å", "S1": "1 C at 1.65 Å and 2 Ag at 2.54 Å", "S2": "1 C at 1.65 Å, 1 Ag at 2.54 Å (C–S–Ag 90°) and 3 Cs (1 at 3.62 and 2 at 4.06 Å)", "S3": "1 C at 1.64 Å, 1 Ag at 2.60 Å (C–S–Ag 101°) and 3 Cs (1 at 3.63, 1 at 3.68 and 1 at 3.77 Å)"}, "shortest_distances_of_other_pairs_Å": {"Sr–Sr": 3.88}, "lowest_mixture_of_other_formulas": [{"formula": "N2", "space_group": "Pa-3", "share_of_atoms": 0.259, "formation_energy_eV_per_atom": -0.016, "structure_is_from": "the Materials Project"}, {"formula": "C", "share_of_atoms": 0.259}, {"formula": "Cs2S5", "space_group": "P2_12_12_1", "share_of_atoms": 0.151, "formation_energy_eV_per_atom": -0.757, "structure_is_from": "the Materials Project"}, {"formula": "CsAg3S2", "space_group": "P-3m1", "share_of_atoms": 0.148, "formation_energy_eV_per_atom": -0.532, "structure_is_by_analogy": true}, {"formula": "Cs2S3", "space_group": "Cmc2_1", "share_of_atoms": 0.108, "formation_energy_eV_per_atom": -0.989, "structure_is_from": "the Materials Project"}, {"formula": "SrS", "space_group": "Fm-3m", "share_of_atoms": 0.074, "formation_energy_eV_per_atom": -2.464, "structure_is_from": "the Materials Project"}], "energy_above_that_mixture_meV_per_atom": 138}, "structure": {"cell": {"a": 11.103, "c": 20.2}, "sites": [["Cs", "4c", 0, 0.5, 0], ["Cs", "8i", 0.2353, 0.2353, 0.2053], ["Ag", "8i", 0.1556, 0.1556, 0.9069], ["Sr", "4e", 0, 0, 0.4038], ["C", "4e", 0, 0, 0.2095], ["C", "8i", 0.2029, 0.2029, 0.5084], ["C", "16j", 0.0627, 0.3131, 0.3538], ["N", "4e", 0, 0, 0.2674], ["N", "8i", 0.1305, 0.1305, 0.4948], ["N", "16j", 0.0044, 0.2324, 0.6394], ["S", "4e", 0, 0, 0.1277], ["S", "8i", 0.1954, 0.1954, 0.0286], ["S", "16j", 0.0737, 0.3438, 0.8447]], "relaxed_in": "r²SCAN", "before_relaxation": {"source": "a calculated one from the Open Quantum Materials Database", "space_group": "I-42m", "cell": {"a": 11.112, "c": 20.012}, "sites": [["Cs", "4c", 0, 0.5, 0], ["Cs", "8i", 0.2383, 0.2383, 0.2038], ["Ag", "8i", 0.1561, 0.1561, 0.9055], ["Sr", "4e", 0, 0, 0.4041], ["C", "4e", 0, 0, 0.2084], ["C", "8i", 0.2037, 0.2037, 0.51], ["C", "16j", 0.0654, 0.314, 0.3519], ["N", "4e", 0, 0, 0.2674], ["N", "8i", 0.1301, 0.1301, 0.4977], ["N", "16j", 0.0011, 0.2314, 0.6413], ["S", "4e", 0, 0, 0.1259], ["S", "8i", 0.1942, 0.1942, 0.0287], ["S", "16j", 0.0715, 0.343, 0.843]]}}, "notes_on_the_results": {"notes": ["Through its 4 S, Ag shares a corner with 1 Ag (Ag–S–Ag 148°). Through its 9 N, Sr shares a face with 1 Sr. That count leaves out Cs and C.", "The formation energy is relative to bcc Cs, fcc Ag, fcc Sr (ferromagnetic in r²SCAN, unlike the real metal; the moments lower that metal by about 8 meV per Sr atom), graphite, N₂ molecules and orthorhombic S₈.", "The CsAg₃S₂ in the mixture lies 21 meV per atom below a measured form, which is in space group C2/m (COD 1509993).", "No moments survive from a start with parallel spins.", "The band gap is indirect, from Γ to the zone-boundary point k = (0.5, 0.5, 0). The least direct gap lies at Γ. Here k is in the reciprocal axes of the conventional cell."]}, "run_times": {"relaxation_and_ground_state": ["The learned potential PET-MAD, first guess at the structure, which DFT may not use (54 atoms): 20 s on 4 vCPUs (AMD EPYC).", "r²SCAN single point, 2 runs (54 atoms): 14 s (32 k-points) and 23 s (2×2×2 k-mesh, spin-polarised) on 16 vCPUs.", "r²SCAN relaxation (54 atoms, 2×2×2 k-mesh, 6 steps): 33 s on 16 vCPUs (Intel Xeon).", "r²SCAN single point with band energies, 2 runs (54 atoms, 2×2×2 k-mesh): 38 s (bands at 15 k-points) and 59 s (bands at 31 k-points) on 16 vCPUs (Intel Xeon).", "Together these used 46 vCPU-minutes."]}}